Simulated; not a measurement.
{"formula": "RbAuPo", "space_group": "Pmma", "property": "refractive index and optical absorption", "method": {"name": "r²SCAN+rVV10 by independent particles, moved to HSE06's gap, without excitons, local fields, phonons or spin–orbit coupling", "program": "dft", "known_error": "In our tests on 54 crystals with direct gaps over 1.2 eV, it missed the refractive index measured below the gap by 3% on average, while Abbe numbers were about a quarter too high, and absorption near the edge was often only half the measured."}, "notes": ["If p, d or f levels of Au and Po form a band edge, spin–orbit coupling mixes them, which can brighten a weak or forbidden transition, though not one that parity forbids, and can shrink the spread between polarisations.", "The onsets share the error of HSE06's gap. We have no test against measurement on compounds of Po or At, and in our tests on 56 of Tl, Pb or Bi, HSE06 without spin–orbit coupling missed the measured gap by 0.5 eV on average, and was usually too wide.", "Coordinates of k are in the reciprocal axes of the conventional cell.", "The remaining notes are on the crystal's structure and ground state.", "Nearly all the compounds of Po from which the hull is built are copies of like elements' compounds, so a missing competing phase is likelier than usual.", "The ground state's two gaps alone don't show whether spin–orbit coupling has inverted the bands.", "Without spin–orbit coupling, the gap in r²SCAN+rVV10 of a compound of Pb, Bi or Po can be far wider than the real one, as it is in PbTe and Bi₂Te₃.", "With spin–orbit coupling a gap in r²SCAN+rVV10 is usually too narrow, unless the bands are inverted, so it needn't be nearer the real one than the gap without."], "caution": "Some of these results are doubtful; see the notes after them.", "values": {"refractive_index_at_long_wavelengths": 2.83, "electronic_permittivity": 8.27, "refractive_index_at_589_nm": 3.61, "refractive_index_at_589_nm_by_polarisation": {"along a": 4.16, "along b": 2.24, "along c": 4.42}, "birefringence_at_long_wavelengths": 1.102, "birefringence_at_589_nm": 2.182, "abbe_number": null, "onset_of_direct_absorption_at_1_per_μm_eV": 1.61, "onset_above_band_gap_eV": 0.31, "onset_of_direct_absorption_at_10_per_μm_eV": 2.06, "direct_absorption_at_589_nm_per_μm": 11, "efficiency_of_an_ideal_solar_cell_0.5_μm_thick_by_direct_absorption_percent": 23.2}, "structure": {"cell": {"a": 5.766, "b": 5.204, "c": 7.409}, "sites": [["Rb", "2e", 0.25, 0, 0.2744], ["Au", "2b", 0, 0.5, 0], ["Po", "2f", 0.25, 0.5, 0.688]], "relaxed_in": "r²SCAN+rVV10", "starting_structure": "a calculated one, made by putting other elements into a structure from the Materials Project or the Crystallography Open Database, with its cell estimated from like compounds, by learned potentials and a fit to DFT's volumes"}, "ground_state": {"method": "r²SCAN+rVV10", "program": "dft", "energy_above_hull_meV_per_atom": 0, "magnetic_order": "none"}, "notes_on_the_results": {"notes": ["Every transition is moved up by 0.29 eV, which makes the least direct gap 1.39 eV, as in HSE06. The band gap in HSE06 is 1.30 eV, and without phonons nothing is absorbed between the two.", "The transition across r²SCAN+rVV10's least direct gap, at a point near k = (0, 0, 0.06), is forbidden or nearly so: its Kane energy 2|p|²/m is under 0.01 eV. The first transition at that point whose mean Kane energy is 1 eV or more lies 0.61 eV higher.", "Some polarisation reaches 1 per μm at 1.58 eV, and at 2.51 eV all of them do, a spread of 0.93 eV. By axis, it is first reached at 1.58 eV along a, 2.51 eV along b and 2.18 eV along c.", "Up to 8 eV, the mean ε₂, smoothed by 0.1 eV, has peaks of 14 at 2.6 eV, 9.9 at 3.5 eV and 5.0 at 5.8 eV.", "Light of 589 nm lies above the direct gap, so the index there is the real part of a complex one, which we haven't tested and which can change fast with the wavelength. The mean index rises by 0.1163 from 656 to 486 nm, for an Abbe number of 22.5, which doesn't count, since the crystal absorbs at or near those wavelengths.", "The mean indices, the absorption, its onsets and the efficiency are from n and k averaged over the three principal polarisations, whose permittivities are the eigenvalues of the complex tensor. The electronic permittivity is the mean of those eigenvalues in the static limit, and so needn't be the mean index squared. At 589 nm the three polarisations have indices of 2.24, 4.16 and 4.42, and coefficients 4πk/λ of 0.26, 32 and 0.28 per μm. Where the polarisations differ much, a real film or powder can be far from their mean, depending on its grains' size and orientation.", "Sunlight (AM1.5G) offers 35.8 mA/cm² above the band gap of 1.30 eV, of which a film 500 nm thick on a mirror, with no reflection at its front, absorbs 25.4 by direct transitions. With only the radiative loss of a perfect absorber with that gap, a film's efficiency would be 23.2%.", "Spin–orbit coupling, which is left out, narrows the least direct gap by 0.31 eV, and may move the onsets by as much. A solar cell's efficiency could be far from this one."]}, "run_times": {"this_property": ["HSE06 single point with band energies (6 atoms, 90 k-points, bands at 6 k-points): 34 s on 16 vCPUs (Intel Xeon).", "r²SCAN+rVV10 single point with independent-particle optics, 2 runs (6 atoms, 72 k-points): 23 s (1 k-point for the optics, 11 empty bands) and 3.2 min (39 empty bands, k·p interpolation between the k-points) on 4 vCPUs (Intel Xeon).", "Together these used 24 vCPU-minutes."]}}